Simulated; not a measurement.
{"series": "X–H + H in a bond of the channel → bare X + H₂, in a cell of charge +1 (X is the site's own atom), at the dangling bond that H107 leaves in a stack of SiO₂ on relaxed Si₀.₇₅Ge₀.₂₅(001), and in stacks of the same bonding, by the channel's share of Ge", "what_changes": "the channel's share of Ge", "about": "These values are gathered from the members' own records, and the series may have further members that aren't given here. A pair of members is compared in the methods that have both. The methods disagree on it if two put it in opposite orders, each by more than any stated margin, and it's otherwise too close to tell if one is within that margin. Signs are counted likewise. A percentage is null where the mean size is within the margin. Agreement between methods doesn't show that they're right.", "quantities": [{"quantity": "the barrier from the start, in eV", "methods_and_checks": [{"for": ["25%: a dangling bond on Ge, backed by two Si and one Ge, with Si₀.₇₅Ge₀.₂₅"], "about": "Plane-wave PAW DFT, with waves that fade out about a cutoff of 510 eV and end at 561, the one k-point (¼, ¼, ¼) and 0.01 eV of Gaussian smearing. A learned potential proposed each route, and r²SCAN and HSE06 each relaxed its ends and its elastic band, unless a member's note says otherwise. The other hybrids are single points on HSE06's path, and the other functionals on r²SCAN's. Each member has its own lowest route, so the partner atoms can differ, as well as what the series changes. A route has a start and an end. Each is this route's own local minimum, with the reactants or the products side by side, and their lowest form can lie well under it. A site alone was relaxed once from the clean stack's structure, with no search for lower forms. Against 10 measured activation energies of H₂'s reaction with dangling bonds and of the H's loss, with zero-point terms, HSE06 was 0.35 eV off on average (16% of their size). That missed our marks, but beat predicting no change between like cases. The others' mean misses were: HISS 0.36 eV (17%), r²SCAN 0.39 eV (18%). At the Si and Ge of a channel, its barriers counted from H₂ in the gas were on average 0.33 eV too low (21%), and its energies to free an H atom 0.48 eV too high (18%). Some of the measured barriers count from H₂ dissolved in the oxide, which could move that first error by 0.1 eV (6%) either way. Those are all in Si, SiGe, SiC or SiO₂, and no other material's, passivant's or step's energy was checked. On SiO₂ on relaxed Si₀.₇₅Ge₀.₂₅(001): The alloy's order has two planes of pure Si and two of half Ge in turn, which a trend with depth will follow."}, {"for": ["50%: a dangling bond on Ge, backed by two Si and one Ge, with Si₀.₅Ge₀.₅"], "about": "Plane-wave PAW DFT, with waves that fade out about a cutoff of 510 eV and end at 561, the one k-point (¼, ¼, ¼) and 0.01 eV of Gaussian smearing. A learned potential proposed each route, and r²SCAN and HSE06 each relaxed its ends and its elastic band, unless a member's note says otherwise. The other hybrids are single points on HSE06's path, and the other functionals on r²SCAN's. Each member has its own lowest route, so the partner atoms can differ, as well as what the series changes. A route has a start and an end. Each is this route's own local minimum, with the reactants or the products side by side, and their lowest form can lie well under it. A site alone was relaxed once from the clean stack's structure, with no search for lower forms. Against 10 measured activation energies of H₂'s reaction with dangling bonds and of the H's loss, with zero-point terms, HSE06 was 0.35 eV off on average (16% of their size). That missed our marks, but beat predicting no change between like cases. The others' mean misses were: HISS 0.36 eV (17%), r²SCAN 0.39 eV (18%). At the Si and Ge of a channel, its barriers counted from H₂ in the gas were on average 0.33 eV too low (21%), and its energies to free an H atom 0.48 eV too high (18%). Some of the measured barriers count from H₂ dissolved in the oxide, which could move that first error by 0.1 eV (6%) either way. Those are all in Si, SiGe, SiC or SiO₂, and no other material's, passivant's or step's energy was checked. For SiO₂ on relaxed Si₀.₅Ge₀.₅(001), the HSE06 barrier for electrons from Si₀.₅Ge₀.₅ into amorphous SiO₂, as a mean over its interfaces, is 0.82 eV (27%) under one laboratory's measurement. "}, {"for": ["75%: a dangling bond on Ge, backed by two Si and one Ge, with Si₀.₂₅Ge₀.₇₅"], "about": "Plane-wave PAW DFT, with waves that fade out about a cutoff of 510 eV and end at 561, the one k-point (¼, ¼, ¼) and 0.01 eV of Gaussian smearing. A learned potential proposed each route, and r²SCAN and HSE06 each relaxed its ends and its elastic band, unless a member's note says otherwise. The other hybrids are single points on HSE06's path, and the other functionals on r²SCAN's. Each member has its own lowest route, so the partner atoms can differ, as well as what the series changes. A route has a start and an end. Each is this route's own local minimum, with the reactants or the products side by side, and their lowest form can lie well under it. A site alone was relaxed once from the clean stack's structure, with no search for lower forms. Against 10 measured activation energies of H₂'s reaction with dangling bonds and of the H's loss, with zero-point terms, HSE06 was 0.35 eV off on average (16% of their size). That missed our marks, but beat predicting no change between like cases. The others' mean misses were: HISS 0.36 eV (17%), r²SCAN 0.39 eV (18%). At the Si and Ge of a channel, its barriers counted from H₂ in the gas were on average 0.33 eV too low (21%), and its energies to free an H atom 0.48 eV too high (18%). Some of the measured barriers count from H₂ dissolved in the oxide, which could move that first error by 0.1 eV (6%) either way. Those are all in Si, SiGe, SiC or SiO₂, and no other material's, passivant's or step's energy was checked. For SiO₂ on relaxed Si₀.₂₅Ge₀.₇₅(001), the HSE06 barrier for electrons from Si₀.₂₅Ge₀.₇₅ into amorphous SiO₂, as a mean over its interfaces, is 0.81 eV (26%) under one laboratory's measurement. On SiO₂ on relaxed Si₀.₂₅Ge₀.₇₅(001): The alloy's order has two planes of pure Ge and two of half Ge in turn, which a trend with depth will follow."}], "members": [{"member": "25%: a dangling bond on Ge, backed by two Si and one Ge, with Si₀.₇₅Ge₀.₂₅", "note": "In r²SCAN another route's start, with the reactants placed otherwise, lies 0.54 eV under this one's, so the barrier from there is that much higher.", "HSE06": 0.77, "HISS": 0.9, "r²SCAN": 0.74}, {"member": "50%: a dangling bond on Ge, backed by two Si and one Ge, with Si₀.₅Ge₀.₅", "HSE06": 0.78, "HISS": 0.92, "r²SCAN": 0.75}, {"member": "75%: a dangling bond on Ge, backed by two Si and one Ge, with Si₀.₂₅Ge₀.₇₅", "note": "In r²SCAN another route's start, with the reactants placed otherwise, lies 0.06 eV under this one's, so the barrier from there is that much higher.", "HSE06": 0.8, "HISS": 0.95, "r²SCAN": 0.77}], "agreement": {"margin": 0.05, "all methods": {"on_each_member's_sign": {"agree": 3, "disagree": 0}, "on_each_pair's_order": {"agree": 0, "disagree": 0, "too_close_to_tell": 3}}, "HISS against HSE06": {"on_each_member's_sign": {"agree": 3, "disagree": 0}, "on_each_pair's_order": {"agree": 0, "disagree": 0, "too_close_to_tell": 3}, "mean_difference": 0.14, "mean_absolute_difference_as_percent_of_the_mean_size": 17.9, "mean_absolute_difference_in_changes_between_members_as_percent_of_their_mean_size": null}, "r²SCAN against HSE06": {"on_each_member's_sign": {"agree": 3, "disagree": 0}, "on_each_pair's_order": {"agree": 0, "disagree": 0, "too_close_to_tell": 3}, "mean_difference": -0.03, "mean_absolute_difference_as_percent_of_the_mean_size": 3.8, "mean_absolute_difference_in_changes_between_members_as_percent_of_their_mean_size": null}}}, {"quantity": "the reverse barrier, in eV", "methods_and_checks": [{"for": ["25%: a dangling bond on Ge, backed by two Si and one Ge, with Si₀.₇₅Ge₀.₂₅"], "about": "Plane-wave PAW DFT, with waves that fade out about a cutoff of 510 eV and end at 561, the one k-point (¼, ¼, ¼) and 0.01 eV of Gaussian smearing. A learned potential proposed each route, and r²SCAN and HSE06 each relaxed its ends and its elastic band, unless a member's note says otherwise. The other hybrids are single points on HSE06's path, and the other functionals on r²SCAN's. Each member has its own lowest route, so the partner atoms can differ, as well as what the series changes. A route has a start and an end. Each is this route's own local minimum, with the reactants or the products side by side, and their lowest form can lie well under it. A site alone was relaxed once from the clean stack's structure, with no search for lower forms. Against 10 measured activation energies of H₂'s reaction with dangling bonds and of the H's loss, with zero-point terms, HSE06 was 0.35 eV off on average (16% of their size). That missed our marks, but beat predicting no change between like cases. The others' mean misses were: HISS 0.36 eV (17%), r²SCAN 0.39 eV (18%). At the Si and Ge of a channel, its barriers counted from H₂ in the gas were on average 0.33 eV too low (21%), and its energies to free an H atom 0.48 eV too high (18%). Some of the measured barriers count from H₂ dissolved in the oxide, which could move that first error by 0.1 eV (6%) either way. Those are all in Si, SiGe, SiC or SiO₂, and no other material's, passivant's or step's energy was checked. On SiO₂ on relaxed Si₀.₇₅Ge₀.₂₅(001): The alloy's order has two planes of pure Si and two of half Ge in turn, which a trend with depth will follow."}, {"for": ["50%: a dangling bond on Ge, backed by two Si and one Ge, with Si₀.₅Ge₀.₅"], "about": "Plane-wave PAW DFT, with waves that fade out about a cutoff of 510 eV and end at 561, the one k-point (¼, ¼, ¼) and 0.01 eV of Gaussian smearing. A learned potential proposed each route, and r²SCAN and HSE06 each relaxed its ends and its elastic band, unless a member's note says otherwise. The other hybrids are single points on HSE06's path, and the other functionals on r²SCAN's. Each member has its own lowest route, so the partner atoms can differ, as well as what the series changes. A route has a start and an end. Each is this route's own local minimum, with the reactants or the products side by side, and their lowest form can lie well under it. A site alone was relaxed once from the clean stack's structure, with no search for lower forms. Against 10 measured activation energies of H₂'s reaction with dangling bonds and of the H's loss, with zero-point terms, HSE06 was 0.35 eV off on average (16% of their size). That missed our marks, but beat predicting no change between like cases. The others' mean misses were: HISS 0.36 eV (17%), r²SCAN 0.39 eV (18%). At the Si and Ge of a channel, its barriers counted from H₂ in the gas were on average 0.33 eV too low (21%), and its energies to free an H atom 0.48 eV too high (18%). Some of the measured barriers count from H₂ dissolved in the oxide, which could move that first error by 0.1 eV (6%) either way. Those are all in Si, SiGe, SiC or SiO₂, and no other material's, passivant's or step's energy was checked. For SiO₂ on relaxed Si₀.₅Ge₀.₅(001), the HSE06 barrier for electrons from Si₀.₅Ge₀.₅ into amorphous SiO₂, as a mean over its interfaces, is 0.82 eV (27%) under one laboratory's measurement. "}, {"for": ["75%: a dangling bond on Ge, backed by two Si and one Ge, with Si₀.₂₅Ge₀.₇₅"], "about": "Plane-wave PAW DFT, with waves that fade out about a cutoff of 510 eV and end at 561, the one k-point (¼, ¼, ¼) and 0.01 eV of Gaussian smearing. A learned potential proposed each route, and r²SCAN and HSE06 each relaxed its ends and its elastic band, unless a member's note says otherwise. The other hybrids are single points on HSE06's path, and the other functionals on r²SCAN's. Each member has its own lowest route, so the partner atoms can differ, as well as what the series changes. A route has a start and an end. Each is this route's own local minimum, with the reactants or the products side by side, and their lowest form can lie well under it. A site alone was relaxed once from the clean stack's structure, with no search for lower forms. Against 10 measured activation energies of H₂'s reaction with dangling bonds and of the H's loss, with zero-point terms, HSE06 was 0.35 eV off on average (16% of their size). That missed our marks, but beat predicting no change between like cases. The others' mean misses were: HISS 0.36 eV (17%), r²SCAN 0.39 eV (18%). At the Si and Ge of a channel, its barriers counted from H₂ in the gas were on average 0.33 eV too low (21%), and its energies to free an H atom 0.48 eV too high (18%). Some of the measured barriers count from H₂ dissolved in the oxide, which could move that first error by 0.1 eV (6%) either way. Those are all in Si, SiGe, SiC or SiO₂, and no other material's, passivant's or step's energy was checked. For SiO₂ on relaxed Si₀.₂₅Ge₀.₇₅(001), the HSE06 barrier for electrons from Si₀.₂₅Ge₀.₇₅ into amorphous SiO₂, as a mean over its interfaces, is 0.81 eV (26%) under one laboratory's measurement. On SiO₂ on relaxed Si₀.₂₅Ge₀.₇₅(001): The alloy's order has two planes of pure Ge and two of half Ge in turn, which a trend with depth will follow."}], "members": [{"member": "25%: a dangling bond on Ge, backed by two Si and one Ge, with Si₀.₇₅Ge₀.₂₅", "note": "In r²SCAN another route's start, with the reactants placed otherwise, lies 0.54 eV under this one's, so the barrier from there is that much higher.", "HSE06": 0.82, "HISS": 0.9, "r²SCAN": 0.78}, {"member": "50%: a dangling bond on Ge, backed by two Si and one Ge, with Si₀.₅Ge₀.₅", "HSE06": 0.86, "HISS": 0.93, "r²SCAN": 0.85}, {"member": "75%: a dangling bond on Ge, backed by two Si and one Ge, with Si₀.₂₅Ge₀.₇₅", "note": "In r²SCAN another route's start, with the reactants placed otherwise, lies 0.06 eV under this one's, so the barrier from there is that much higher.", "HSE06": 0.88, "HISS": 0.96, "r²SCAN": 0.88}], "agreement": {"margin": 0.05, "all methods": {"on_each_member's_sign": {"agree": 3, "disagree": 0}, "on_each_pair's_order": {"agree": 1, "disagree": 0, "too_close_to_tell": 2}}, "HISS against HSE06": {"on_each_member's_sign": {"agree": 3, "disagree": 0}, "on_each_pair's_order": {"agree": 1, "disagree": 0, "too_close_to_tell": 2}, "mean_difference": 0.0767, "mean_absolute_difference_as_percent_of_the_mean_size": 9.0, "mean_absolute_difference_in_changes_between_members_as_percent_of_their_mean_size": null}, "r²SCAN against HSE06": {"on_each_member's_sign": {"agree": 3, "disagree": 0}, "on_each_pair's_order": {"agree": 1, "disagree": 0, "too_close_to_tell": 2}, "mean_difference": -0.0167, "mean_absolute_difference_as_percent_of_the_mean_size": 2.0, "mean_absolute_difference_in_changes_between_members_as_percent_of_their_mean_size": null}}}, {"quantity": "the reaction energy, in eV", "methods_and_checks": [{"for": ["25%: a dangling bond on Ge, backed by two Si and one Ge, with Si₀.₇₅Ge₀.₂₅"], "about": "Plane-wave PAW DFT, with waves that fade out about a cutoff of 510 eV and end at 561, the one k-point (¼, ¼, ¼) and 0.01 eV of Gaussian smearing. A learned potential proposed each route, and r²SCAN and HSE06 each relaxed its ends and its elastic band, unless a member's note says otherwise. The other hybrids are single points on HSE06's path, and the other functionals on r²SCAN's. Each member has its own lowest route, so the partner atoms can differ, as well as what the series changes. A route has a start and an end. Each is this route's own local minimum, with the reactants or the products side by side, and their lowest form can lie well under it. A site alone was relaxed once from the clean stack's structure, with no search for lower forms. Against 10 measured activation energies of H₂'s reaction with dangling bonds and of the H's loss, with zero-point terms, HSE06 was 0.35 eV off on average (16% of their size). That missed our marks, but beat predicting no change between like cases. The others' mean misses were: HISS 0.36 eV (17%), r²SCAN 0.39 eV (18%). At the Si and Ge of a channel, its barriers counted from H₂ in the gas were on average 0.33 eV too low (21%), and its energies to free an H atom 0.48 eV too high (18%). Some of the measured barriers count from H₂ dissolved in the oxide, which could move that first error by 0.1 eV (6%) either way. Those are all in Si, SiGe, SiC or SiO₂, and no other material's, passivant's or step's energy was checked. On SiO₂ on relaxed Si₀.₇₅Ge₀.₂₅(001): The alloy's order has two planes of pure Si and two of half Ge in turn, which a trend with depth will follow."}, {"for": ["50%: a dangling bond on Ge, backed by two Si and one Ge, with Si₀.₅Ge₀.₅"], "about": "Plane-wave PAW DFT, with waves that fade out about a cutoff of 510 eV and end at 561, the one k-point (¼, ¼, ¼) and 0.01 eV of Gaussian smearing. A learned potential proposed each route, and r²SCAN and HSE06 each relaxed its ends and its elastic band, unless a member's note says otherwise. The other hybrids are single points on HSE06's path, and the other functionals on r²SCAN's. Each member has its own lowest route, so the partner atoms can differ, as well as what the series changes. A route has a start and an end. Each is this route's own local minimum, with the reactants or the products side by side, and their lowest form can lie well under it. A site alone was relaxed once from the clean stack's structure, with no search for lower forms. Against 10 measured activation energies of H₂'s reaction with dangling bonds and of the H's loss, with zero-point terms, HSE06 was 0.35 eV off on average (16% of their size). That missed our marks, but beat predicting no change between like cases. The others' mean misses were: HISS 0.36 eV (17%), r²SCAN 0.39 eV (18%). At the Si and Ge of a channel, its barriers counted from H₂ in the gas were on average 0.33 eV too low (21%), and its energies to free an H atom 0.48 eV too high (18%). Some of the measured barriers count from H₂ dissolved in the oxide, which could move that first error by 0.1 eV (6%) either way. Those are all in Si, SiGe, SiC or SiO₂, and no other material's, passivant's or step's energy was checked. For SiO₂ on relaxed Si₀.₅Ge₀.₅(001), the HSE06 barrier for electrons from Si₀.₅Ge₀.₅ into amorphous SiO₂, as a mean over its interfaces, is 0.82 eV (27%) under one laboratory's measurement. "}, {"for": ["75%: a dangling bond on Ge, backed by two Si and one Ge, with Si₀.₂₅Ge₀.₇₅"], "about": "Plane-wave PAW DFT, with waves that fade out about a cutoff of 510 eV and end at 561, the one k-point (¼, ¼, ¼) and 0.01 eV of Gaussian smearing. A learned potential proposed each route, and r²SCAN and HSE06 each relaxed its ends and its elastic band, unless a member's note says otherwise. The other hybrids are single points on HSE06's path, and the other functionals on r²SCAN's. Each member has its own lowest route, so the partner atoms can differ, as well as what the series changes. A route has a start and an end. Each is this route's own local minimum, with the reactants or the products side by side, and their lowest form can lie well under it. A site alone was relaxed once from the clean stack's structure, with no search for lower forms. Against 10 measured activation energies of H₂'s reaction with dangling bonds and of the H's loss, with zero-point terms, HSE06 was 0.35 eV off on average (16% of their size). That missed our marks, but beat predicting no change between like cases. The others' mean misses were: HISS 0.36 eV (17%), r²SCAN 0.39 eV (18%). At the Si and Ge of a channel, its barriers counted from H₂ in the gas were on average 0.33 eV too low (21%), and its energies to free an H atom 0.48 eV too high (18%). Some of the measured barriers count from H₂ dissolved in the oxide, which could move that first error by 0.1 eV (6%) either way. Those are all in Si, SiGe, SiC or SiO₂, and no other material's, passivant's or step's energy was checked. For SiO₂ on relaxed Si₀.₂₅Ge₀.₇₅(001), the HSE06 barrier for electrons from Si₀.₂₅Ge₀.₇₅ into amorphous SiO₂, as a mean over its interfaces, is 0.81 eV (26%) under one laboratory's measurement. On SiO₂ on relaxed Si₀.₂₅Ge₀.₇₅(001): The alloy's order has two planes of pure Ge and two of half Ge in turn, which a trend with depth will follow."}], "members": [{"member": "25%: a dangling bond on Ge, backed by two Si and one Ge, with Si₀.₇₅Ge₀.₂₅", "note": "In r²SCAN another route's start, with the reactants placed otherwise, lies 0.54 eV under this one's, so the barrier from there is that much higher.", "HSE06": -0.05, "HISS": 0.0, "r²SCAN": -0.04}, {"member": "50%: a dangling bond on Ge, backed by two Si and one Ge, with Si₀.₅Ge₀.₅", "HSE06": -0.08, "HISS": -0.01, "r²SCAN": -0.1}, {"member": "75%: a dangling bond on Ge, backed by two Si and one Ge, with Si₀.₂₅Ge₀.₇₅", "note": "In r²SCAN another route's start, with the reactants placed otherwise, lies 0.06 eV under this one's, so the barrier from there is that much higher.", "HSE06": -0.09, "HISS": -0.01, "r²SCAN": -0.11}], "agreement": {"margin": 0.05, "all methods": {"on_each_member's_sign": {"agree": 0, "disagree": 0, "too_close_to_tell": 3}, "on_each_pair's_order": {"agree": 0, "disagree": 0, "too_close_to_tell": 3}}, "HISS against HSE06": {"on_each_member's_sign": {"agree": 0, "disagree": 0, "too_close_to_tell": 3}, "on_each_pair's_order": {"agree": 0, "disagree": 0, "too_close_to_tell": 3}, "mean_difference": 0.0667, "mean_absolute_difference_as_percent_of_the_mean_size": 90.9, "mean_absolute_difference_in_changes_between_members_as_percent_of_their_mean_size": null}, "r²SCAN against HSE06": {"on_each_member's_sign": {"agree": 2, "disagree": 0, "too_close_to_tell": 1}, "on_each_pair's_order": {"agree": 0, "disagree": 0, "too_close_to_tell": 3}, "mean_difference": -0.01, "mean_absolute_difference_as_percent_of_the_mean_size": 22.7, "mean_absolute_difference_in_changes_between_members_as_percent_of_their_mean_size": null}}}]}